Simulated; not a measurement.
{"formula": "La3Ir8In", "space_group": "R3m", "property": "plasma frequency and Fermi velocity", "method": {"name": "r²SCAN", "program": "The DFT code and BoltzTraP2 26.3.1", "known_error": "In our tests on 28 metals, its plasma frequencies missed the measured ones by 13% in the median and were mostly too high, most of all in the magnets Fe and FeSn, at 1.7 and 2.6 times the measured."}, "notes": ["BoltzTraP2 interpolated the bands from 663 irreducible k-points. The sums over the Fermi surface are at 300 K, without spin–orbit coupling. The plasma frequency is Drude's, unscreened. All electrons are taken to have one mean free path λ, which isn't calculated. Correlations that make electrons heavier are left out."], "values": {"plasma_frequency_eV": 2.55, "rms_fermi_velocity_1e5_m_per_s": 2.01, "resistivity_times_mean_free_path_1e-16_ohm_m2": 16.3, "lowest_plasma_frequency_eV": 2.5, "highest_plasma_frequency_eV": 2.57, "resistivity_times_mean_free_path_along_best_axis_1e-16_ohm_m2": 15.9, "resistivity_times_mean_free_path_along_worst_axis_1e-16_ohm_m2": 17.1}, "structure": {"cell": {"a": 5.409, "c": 26.493}, "sites": [["La", "3a", 0, 0, 0], ["La", "3a", 0, 0, 0.127], ["La", "3a", 0, 0, 0.5053], ["Ir", "3a", 0, 0, 0.3142], ["Ir", "3a", 0, 0, 0.8143], ["Ir", "9b", 0.166, 0.834, 0.8993], ["Ir", "9b", 0.1681, 0.8319, 0.3965], ["In", "3a", 0, 0, 0.6287]], "relaxed_in": "r²SCAN", "starting_structure": "a calculated one from the Alexandria database"}, "ground_state": {"method": "r²SCAN", "program": "dft", "energy_above_hull_meV_per_atom": 53, "magnetic_order": "none"}, "notes_on_the_results": {"notes": ["The plasma frequency is 2.57 eV in the ab plane and 2.50 along c, with a root mean square of 2.55. On their own k-mesh, these sums have 1.15 states per eV and atom at the Fermi level.", "The resistivity times λ is 15.9 × 10⁻¹⁶ Ω m² in the ab plane and 17.1 along c, with a harmonic mean of 16.3."]}, "run_times": {"this_property": ["r²SCAN single point with band energies (12 atoms, 242 k-points, bands at 48 k-points): 51 s on 4 vCPUs (Intel Xeon).", "r²SCAN single point with band energies, 6 runs (12 atoms, 242 k-points): from 20 s (bands at 98 k-points) to 97 s (bands at 663 k-points) on 16 vCPUs, summing to 5.1 min.", "BoltzTraP2, band interpolation and Boltzmann transport, 4 runs (12 atoms, 8 bands): from 2 s (98 irreducible k-points) to 5 s (663 irreducible k-points) on 4 vCPUs (AMD EPYC), summing to 13 s.", "Together these used 86 vCPU-minutes."]}}